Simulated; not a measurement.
{"formula": "NiNb2O6", "space_group": "Pbcn", "property": "relaxed structure and ground state", "method": {"name": "r²SCANh", "program": "dft", "in_general": "The crystal is relaxed with density functional theory in a plane-wave PAW code, using r²SCANh, a hybrid of r²SCAN with a tenth of exact exchange, with spin. DFT starts from a learned potential's guess (PET-MAD or PET-OMat) where that lies near the starting structure, and from the starting structure too where the guess goes far. A few collinear magnetic orders are tried wherever a moment survives, and the relaxation keeps the starting symmetry unless such an order lowers it. All this is at 0 K, for perfectly ordered crystals, without zero-point energy, spin–orbit coupling, a Hubbard U or long-range dispersion forces. Here r²SCAN relaxes each crystal first and searches its magnetic orders. r²SCANh then relaxes it again on a coarser k-mesh, and its energy is corrected to the usual mesh by the change that r²SCAN shows between the two. That leaves an error of about 2 meV per atom in an insulator, and up to 20 in a metal. Where both functionals give a crystal no moments and a gap of over 0.15 eV, and r²SCAN shows that the coarser mesh displaces its structure, that is corrected in the same way.", "caveats": ["Elemental Ni's magnetic order and energy are in doubt, since its d orbitals have several states. In our tests in HSE06, a ferromagnet of lower symmetry lay 0.05 eV per atom below the cubic one that was compared."]}, "notes": ["Elemental Ni's magnetic order and energy are in doubt, since its d orbitals have several states. In our tests in HSE06, a ferromagnet of lower symmetry lay 0.05 eV per atom below the cubic one that was compared."], "values": {"volume_Å3_per_atom": 11.08, "density_g_per_cm3": 5.67, "formation_energy_eV_per_atom": -2.636, "band_gap_eV": 3.76, "least_direct_gap_eV": 3.91, "magnetic_order": "ferromagnetic", "net_spin_moment_μB_per_formula_unit": 2.0, "largest_atomic_spin_moment_μB": 1.7}, "structure": {"cell": {"a": 14.033, "b": 5.678, "c": 5.004}, "sites": [["Ni", "4c", 0, 0.154, 0.25], ["Nb", "8d", 0.1587, 0.317, 0.7453], ["O", "8d", 0.0785, 0.1156, 0.911], ["O", "8d", 0.0944, 0.3925, 0.4212], ["O", "8d", 0.2441, 0.3766, 0.0752]], "relaxed_in": "r²SCANh", "starting_structure": "a measured one from the Crystallography Open Database", "before_relaxation": {"space_group": "Pbcn", "cell": {"a": 14.032, "b": 5.687, "c": 5.033}, "sites": [["Ni", "4c", 0, 0.1554, 0.25], ["Nb", "8d", 0.1591, 0.319, 0.745], ["O", "8d", 0.079, 0.117, 0.912], ["O", "8d", 0.094, 0.391, 0.425], ["O", "8d", 0.243, 0.378, 0.078]]}}, "measured": ["Measured at an unlisted temperature: a = 14.032 Å, b = 5.687 Å and c = 5.033 Å (Wichmann and Müller-Buschbaum, Zeitschrift für anorganische und allgemeine Chemie, 1983; COD 2002316). The relaxed volume is 0.7% smaller. In the measured cell, the relaxed fractional coordinates put every atom within 0.03 Å of its measured place."], "notes_on_the_results": {"notes": ["Relaxed NiNb₂O₆: space group Pbcn, 36 atoms in the primitive cell, 11.08 Å³ per atom, 5.67 g/cm³", "Neighbours: Ni has 6 O (2 at 2.03, 2 at 2.05 and 2 at 2.08 Å) [NiO₆ octahedron, angles 83 to 99°]. Nb has 6 O at 1.81 to 2.28 Å [NbO₆ octahedron, uneven bonds, angles 76 to 106°]. O1 has 1 Nb at 1.81 Å and 2 Ni at 2.03 and 2.05 Å. O2 has 2 Nb at 1.90 and 2.08 Å and 1 Ni at 2.08 Å. O3 has 3 Nb (1 at 1.95, 1 at 2.07 and 1 at 2.28 Å). The shortest Ni–Ni distance is 3.05 Å, Nb–Nb 3.25 Å and Ni–Nb 3.46 Å.", "Formation energy: −2.636 eV per atom, from ferromagnetic fcc Ni (space group Fm-3m), bcc Nb (space group Im-3m) and O₂ molecules.", "Magnetism: undecided, since r²SCANh can't rank its best parallel and opposed orders. The results here are for the one that is ferromagnetic, with a net moment of 2.00 μB per formula unit (μ₀M = 0.234 T). The moments within atomic spheres, whose radii are about 0.4 of each atom's shortest bond and so grow with it, are Ni 1.70, O1 0.06 μB. r²SCAN searched the magnetic orders from 12 collinear starts, and its best with opposed spins was then relaxed in r²SCANh too. In r²SCANh that lies 0.3 meV per Ni above parallel spins, which is too little to rank them. r²SCAN favours opposed spins, so an order that wasn't run in r²SCANh may lie lower than either. So that difference isn't given as the energy between orders. In r²SCAN itself, the best order with opposed spins lies 0.3 meV per Ni below parallel spins.", "r²SCAN had relaxed the crystal to 11.12 Å³ per atom.", "Band gap (r²SCANh): 3.76 eV, from the top of the valence bands at a point near k = (0, 0, 0.33) in the majority spin to the bottom of the conduction bands at a point near k = (0, 0, 0.16) in the other. At their nearest, the two edges' k-points lie 0.22 Å⁻¹ apart. The least direct gap within one spin is 3.91 eV, at a point near k = (0, 0, 0.16). On this structure r²SCAN's gap is 2.46 eV, from a point near k = (0, 0.33, 0.17) to a point near k = (0, 0, 0.19), and its least direct gap within one spin is 2.48 eV. Here k is in the reciprocal axes of the conventional cell."]}, "run_times": {"this_calculation": ["The learned potential PET-OMat, first guess at the structure, which DFT may not use (36 atoms): 10 s on 4 vCPUs (AMD EPYC).", "r²SCAN single point, 10 runs: from 12 s (36 atoms, 6 k-points, spin-polarised) to 93 s (36 atoms, 18 k-points, spin-polarised, light settings) on 4 vCPUs, summing to 10 min.", "r²SCAN single point, 14 runs (spin-polarised): from 6 s (36 atoms, 18 k-points, light settings) to 2.3 min (72 atoms, 48 k-points) on 16 vCPUs, summing to 7.8 min.", "r²SCAN relaxation (36 atoms, 24 k-points, spin-polarised, 6 steps): 13 s on 16 vCPUs (AMD EPYC).", "r²SCANh single point (36 atoms, 6 k-points, spin-polarised): 96 s on 16 vCPUs (Intel Xeon).", "r²SCANh single point (72 atoms, 3 k-points, spin-polarised): 36 s on 32 vCPUs (AMD EPYC).", "PBEsol+U single point (36 atoms, 9 k-points, spin-polarised): 25 s on 4 vCPUs (Intel Xeon Platinum 8259CL).", "PBEsol+U single point (72 atoms, 9 k-points, spin-polarised): 20 s on 16 vCPUs (AMD EPYC).", "r²SCANh single point (36 atoms, 6 k-points, spin-polarised): 3.5 min on 16 vCPUs (Intel Xeon).", "r²SCANh single point (72 atoms, 3 k-points, spin-polarised): 3.1 min on 32 vCPUs (AMD EPYC).", "r²SCANh relaxation (36 atoms, 6 k-points, spin-polarised, 6 steps): 2.7 min on 16 vCPUs (Intel Xeon).", "r²SCANh relaxation (72 atoms, 3 k-points, spin-polarised, 6 steps): 2.2 min on 32 vCPUs (Intel Xeon).", "r²SCAN single point with band energies, 3 runs (36 atoms, 100 k-points, spin-polarised): from 39 s (bands at 17 k-points) to 92 s (bands at 41 k-points) on 16 vCPUs (Intel Xeon), summing to 3.2 min.", "r²SCANh single point with band energies (36 atoms, 18 k-points, bands at 3 k-points, spin-polarised): 92 s on 16 vCPUs (Intel Xeon).", "Together these used 9.4 vCPU-hours."]}}